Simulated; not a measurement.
{"formula": "CuCdGe2O6", "space_group": "C2/c", "property": "orbital make-up of the electronic states", "method": {"name": "r²SCAN+U (U = 3 eV on Cu), with Löwdin's projections of the states", "program": "our DFT code", "known_error": "In our tests on eleven compounds of Cr to Ni, VASP's U, which acts on other orbitals than our DFT code's, gave the d states 1 to 9 points more of the valence edge, in one made the lowest empty state another band's, and moved the d states' centre up by up to 0.4 eV and the anion's p down by up to 0.6 in the five where those were compared, while another choice of orbitals often changes a share by 10 to 60% of itself."}, "notes": ["Our DFT code projects the states on free atoms' orbitals, made orthogonal by Löwdin's method, and our own script averages over energy, so counts and shares are approximate.", "A shell's centre is the mean energy of the middle 80% of its filled states, over all its element's atoms, and its marks are the means around their 10% and 90% points. Its count includes its share of the bonds, so a formally empty shell has one too.", "What a shell has below the lowest energy that is counted, as in the 2s bands of N, O and F, is left out, so its count can be short.", "In our tests against measurement (in arXiv:1505.05245 and arXiv:2007.11150), r²SCAN put the d states of Zn and Cd 1.6 to 3.2 eV too high.", "Energies are from the valence-band top, and states are counted down to −12 eV, or −17 for Cd 4d and Ge 4s. A shell may have gaps between its marks, so its centre is a mean and needn't be a level. Weight in a distant band can pull a mark far out, and the centre too.", "The U lowers the filled states of the shell that it acts on and raises the empty ones, so these figures depend on its size.", "The shares of the highest filled and the lowest empty state are means over any states that are degenerate with them. Those within 0.3 eV can differ, since a flatter band nearby can outweigh that state.", "The rest of the states lies in shells that aren't named, such as most elements' outer s, or in no orbital, as between the atoms. Most metals' empty p shells aren't projected on, so their neighbours' counts and shares take in part of that weight.", "The remaining notes are on the crystal's structure and ground state.", "In our tests on ten oxides and oxychlorides of divalent Cu, the gap in r²SCAN with a U missed measured ones by 0.4 eV on average, and was from 1.0 too narrow to 0.4 too wide.", "r²SCAN+U can choose the wrong magnetic order, or give one to a crystal that really has none."], "caution": "The crystal's structure or ground state is in some doubt; see the notes after the results.", "structure": {"cell": {"a": 10.254, "b": 9.488, "c": 5.619, "beta": 110.11}, "sites": [["Cu", "4e", 0, 0.2453, 0.25], ["Cd", "4e", 0, 0.8995, 0.25], ["Ge", "8f", 0.1955, 0.4138, 0.7133], ["O", "8f", 0.1167, 0.2551, 0.5906], ["O", "8f", 0.1232, 0.0931, 0.1661], ["O", "8f", 0.1382, 0.4596, 0.9671]], "relaxed_in": "r²SCAN+U (U = 3 eV on Cu)", "starting_structure": "a calculated one from the Alexandria database"}, "values": {"filled_shells": {"Cu 3d": {"electrons_per_atom": 9.2, "centre_eV": -3.27, "lower_mark_eV": -5.2, "upper_mark_eV": -1.1}, "Cd 4d": {"electrons_per_atom": 9.9, "centre_eV": -5.86, "lower_mark_eV": -6.5, "upper_mark_eV": -3.6}, "Ge 4s": {"electrons_per_atom": 0.5, "centre_eV": -7.51, "lower_mark_eV": -8.7, "upper_mark_eV": -4.3}, "Ge 4p": {"electrons_per_atom": 1.0, "centre_eV": -4.25, "lower_mark_eV": -6.4, "upper_mark_eV": -1.9}, "O 2p": {"electrons_per_atom": 5.1, "centre_eV": -2.56, "lower_mark_eV": -6.1, "upper_mark_eV": -0.5}}, "shares_within_0.3_eV_of_the_valence_band_top_percent": {"O 2p": 82, "Cu 3d": 9, "Cd 4d": 6, "Ge 4p": 1, "the rest": 2}, "shares_within_0.3_eV_of_the_conduction_band_bottom_percent": {"Cu 3d": 66, "O 2p": 21, "Ge 4p": 2, "Ge 4s": 1, "the rest": 11}, "shares_of_the_highest_filled_state_percent": {"O 2p": 80, "Cu 3d": 14, "Cd 4d": 5, "the rest": 1}, "shares_of_the_lowest_empty_state_percent": {"Cu 3d": 62, "O 2p": 18, "Ge 4p": 2, "Ge 4s": 2, "the rest": 15}, "other_spins_edge_below_the_valence_band_top_eV": 0.12, "other_spins_edge_above_the_conduction_band_bottom_eV": 0.74, "top_and_bottom_have_opposite_spins": false}, "ground_state": {"method": "r²SCAN+U", "program": "our DFT code", "energy_above_hull_meV_per_atom": 37, "magnetic_order": "ferromagnetic", "kind_of_order_is_decided_in_this_method": false}, "notes_on_the_results": {"notes": ["The remaining notes are on the crystal's structure and ground state.", "The magnetic order is undecided, since the lowest states are too close to rank with confidence.", "The gap depends on the order: in r²SCAN+U and on the same k-points, another state, with opposed spins and no net moment, has a gap that is 0.16 eV wider.", "The electrons with a U may settle in several states, and this is the lowest that a search found in this cell."]}, "run_times": {"this_property": ["Our DFT code, r²SCAN+U single point with density of states (20 atoms, 80 k-points, 704-point k-mesh for the density of states, spin-polarised): 3.0 min on 16 vCPUs (Intel Xeon)."]}}